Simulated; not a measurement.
{"formula": "Sr2Nb2O7", "space_group": "Cmc2_1", "property": "relaxed structure and ground state", "method": {"name": "revPBE+D3", "program": "dft", "in_general": "The crystal is relaxed with density functional theory in a plane-wave PAW code, using revPBE+D3, with spin. That is revPBE, a GGA functional, with the D3(BJ) correction for dispersion forces. DFT starts from a learned potential's guess (PET-MAD or PET-OMat) where that lies near the starting structure, and from the starting structure too where the guess goes far. A few collinear magnetic orders are tried wherever a moment survives, and the relaxation keeps the starting symmetry unless such an order lowers it. All this is at 0 K, for perfectly ordered crystals, without zero-point energy, spin–orbit coupling or a Hubbard U."}, "values": {"volume_Å3_per_atom": 13.87, "density_g_per_cm3": 5.15, "formation_energy_eV_per_atom": -2.876, "band_gap_eV": 2.87, "least_direct_gap_eV": 3.11, "magnetic_order": "none"}, "structure": {"cell": {"a": 3.966, "b": 26.723, "c": 5.758}, "sites": [["Sr", "4a", 0, 0.0511, 0], ["Sr", "4a", 0, 0.2051, 0.4273], ["Nb", "4a", 0, 0.3373, 0.4642], ["Nb", "4a", 0, 0.4407, 1.0002], ["O", "4a", 0, 0.0495, 0.5301], ["O", "4a", 0, 0.1512, 0.0032], ["O", "4a", 0, 0.2835, 0.6731], ["O", "4a", 0, 0.3009, 0.1975], ["O", "4a", 0, 0.3864, 0.8071], ["O", "4a", 0, 0.4079, 0.3101], ["O", "4a", 0, 0.4907, 0.7511]], "relaxed_in": "revPBE+D3", "starting_structure": "a measured one from the Crystallography Open Database", "before_relaxation": {"space_group": "Cmc2_1", "cell": {"a": 3.933, "b": 26.726, "c": 5.683}, "sites": [["Sr", "4a", 0, 0.0516, 0], ["Sr", "4a", 0, 0.2059, 0.437], ["Nb", "4a", 0, 0.3381, 0.4685], ["Nb", "4a", 0, 0.4423, 0.9971], ["O", "4a", 0, 0.05, 0.5283], ["O", "4a", 0, 0.15, 0.0103], ["O", "4a", 0, 0.287, 0.6873], ["O", "4a", 0, 0.299, 0.2033], ["O", "4a", 0, 0.387, 0.8023], ["O", "4a", 0, 0.408, 0.2983], ["O", "4a", 0, 0.493, 0.7493]]}}, "measured": ["Measured at an unlisted temperature: a = 3.933 Å, b = 26.726 Å and c = 5.683 Å (Ishizawa et al., Acta Crystallographica B 31, 1912, 1975; COD 2106522). The relaxed volume is 2.2% larger. In the measured cell, the relaxed fractional coordinates put every atom within 0.12 Å of its measured place."], "notes_on_the_results": {"notes": ["Relaxed Sr₂Nb₂O₇: space group Cmc2_1, 22 atoms in the primitive cell, 13.87 Å³ per atom, 5.15 g/cm³", "Neighbours: Sr1 has 12 O at 2.51 to 3.14 Å [SrO₁₂ cuboctahedron]. Sr2 has 9 O (5 at 2.48 to 2.53 and 4 at 2.84 to 3.22 Å) [1 more O at 3.62 Å]. Nb1 and Nb2 have 6 O (5 at 1.82 to 2.09 and 1 at 2.33 to 2.37 Å) [NbO₆ octahedron, uneven bonds, angles 78 to 101°]. O1 has 2 Nb at 2.01 Å (162° apart) and 3 Sr (1 at 2.69, 1 at 2.71 and 1 at 3.05 Å). O2 has 2 Nb at 2.02 Å (158° apart) and 2 Sr at 2.67 and 2.84 Å. O3 has 1 Nb at 1.87 Å and 3 Sr (2 at 2.48 and 1 at 2.53 Å). O4 has 1 Nb at 1.82 Å and 3 Sr (2 at 2.53 and 1 at 2.88 Å). O5 has 2 Nb at 1.83 and 2.37 Å (161° apart) and 4 Sr (2 at 3.14 and 2 at 3.22 Å). O6 has 2 Nb at 1.99 and 2.09 Å (141° apart) and 2 Sr at 2.51 Å. O7 has 2 Nb at 1.96 and 2.33 Å (171° apart) and 4 Sr (2 at 2.70 and 2 at 2.93 Å). The shortest Sr–Nb distance is 3.50 Å, Nb–Nb 3.84 Å and Sr–Sr 3.97 Å.", "Formation energy: −2.876 eV per atom, from fcc Sr (space group Fm-3m), bcc Nb (space group Im-3m) and O₂ molecules.", "Magnetism: no moments survive from a start with parallel spins.", "Band gap (revPBE+D3): 2.87 eV, indirect, from the zone-boundary point k = (0.5, 0.5, 0) to Γ. The least direct gap is 3.11 eV, at Γ. Here k is in the reciprocal axes of the conventional cell."]}, "run_times": {"this_calculation": ["revPBE+D3 single point, 2 runs (22 atoms): 24 s (160 k-points) and 28 s (40 k-points, spin-polarised) on 4 vCPUs (AMD EPYC).", "revPBE+D3 relaxation (22 atoms, 40 k-points, 7 steps): 20 s on 4 vCPUs (AMD EPYC).", "revPBE+D3 single point with band energies (22 atoms, 40 k-points, bands at 62 k-points): 15 s on 16 vCPUs (AMD EPYC).", "revPBE+D3 single point with band energies (22 atoms, 40 k-points, bands at 10 k-points): 33 s on 4 vCPUs (AMD EPYC).", "s-dftd3, D3 dispersion energies at several volumes (22 atoms): 2 s on 4 vCPUs (Intel Xeon).", "Together these used 11 vCPU-minutes."]}}